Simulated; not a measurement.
{"formula": "Pd2Au", "space_group": "Immm", "property": "magnetic moments under pressure", "method": {"name": "r²SCAN, from cells of slightly less and more volume with the shape and atoms relaxed, at 0 K", "program": "dft", "known_error": "In our tests of r²SCAN on three strongly magnetic metals, the net moment's fall with pressure was within 12% of the measured one in two of them, but three times too small in YFe₂, and in 29 crystals whose d ln m/d ln V was 1 or more, another meta-GGA found no magnetic order in half, and typically differed by a factor of two in the rest."}, "notes": ["The values leave out spin–orbit coupling."], "caution": "The crystal's structure or ground state is in some doubt; see the notes after the results.", "values": {"log_moment_slope_with_log_volume": 0.82, "hydrostatic_bulk_modulus_GPa": 173}, "structure": {"cell": {"a": 2.822, "b": 3.961, "c": 8.465}, "sites": [["Pd", "4i", 0, 0, 0.3321], ["Au", "2a", 0, 0, 0]], "relaxed_in": "r²SCAN", "starting_structure": "a calculated one from the Alexandria database"}, "ground_state": {"method": "r²SCAN", "program": "dft", "energy_above_hull_meV_per_atom": 13, "magnetic_order": "ferromagnetic", "kind_of_order_is_decided_in_this_method": false}, "notes_on_the_results": {"notes": ["With 2% less and more volume (steps of 0.02 in ln V), and the shape and atoms relaxed, in the same magnetic order, the pressure changes by +3.65 and −3.26 GPa, which is a bulk modulus of 173 GPa. Each 1% of volume changes a by 0.34%, b by 0.33% and c by 0.33%.", "The integral of the spin density's size, which is 0.16 μB per atom, changes by −1.98% when squeezed and by +1.29% when stretched, so d ln m/d ln V is 0.82. The net moment changes by −0.007 and +0.004 μB per formula unit.", "The remaining notes are on the crystal's structure and ground state.", "The magnetic order is undecided, since the lowest states are too close to rank with confidence. DFT often gives a metal weak moments that the real one lacks, so this one's may not be real.", "Spin–orbit coupling takes the ground state's largest spin moment from 0.21 to 0.11 μB."]}, "run_times": {"this_property": ["r²SCAN relaxation in a fixed cell, 8 runs (3 atoms, 4,608 k-points, spin-polarised): from 14 s to 29 s (both of those: 3 steps) on 16 vCPUs (AMD EPYC), summing to 2.4 min."]}}